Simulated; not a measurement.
{"formula": "CdGeAsP", "space_group": "I2_12_12_1", "property": "point defect", "of": {"defect": "Al on Ge's site"}, "method": {"name": "HSE06 supercell at one k-point, with the atoms held where r²SCAN left them after a search in PBEsol, and corrected for its size", "program": "VASP 6.6.1, with our DFT code for the band gap and the permittivities, and pydefect 0.10.1 for the correction"}, "notes": ["Charges from +1 to −1 were calculated, in a supercell of 48 atoms whose images lie 10.8 Å apart. There, at one mean-value k-point, away from Γ, VASP relaxed nine defect structures with PBEsol, and then, with r²SCAN, the best at each charge that the defect held. A relaxation stops, often at its first step in the second functional, once it is predicted to gain under 4 meV more in the first or 8 meV in the second, and that gain is counted. One that runs out of steps may have up to 50 meV left. The size correction (after Kumagai and Oba) uses a static permittivity of 14.8 to 14.9 by axis.", "Only the nearest neighbours are listed, so longer bonds may be left out.", "A shallow level's depth isn't the hybrid's own, since the model takes its mass and permittivity from the study in r²SCAN."], "caution": "Some of these results are doubtful; see the notes after them.", "values": {"host_band_gap_eV": 1.05, "stable_charges": [0, -1], "transition_levels": [{"charges": "0/-1", "above_valence_band_eV": 0.02, "below_conduction_band_eV": 1.03, "kind": "shallow acceptor"}]}, "structure": {"cell": {"a": 5.821, "b": 5.907, "c": 11.077}, "sites": [["Cd", "4c", 0, 0.25, 0.1162], ["Ge", "4c", 0, 0.25, 0.622], ["As", "4a", 0.2748, 0, 0.25], ["P", "4b", 0.25, 0.5369, 0]], "relaxed_in": "r²SCAN", "starting_structure": "a calculated one from the Materials Project"}, "ground_state": {"method": "r²SCAN", "program": "our DFT code", "energy_above_hull_meV_per_atom": 6, "magnetic_order": "none"}, "notes_on_the_results": {"notes": ["VASP then ran HSE06 on two of the defect's structures and on the perfect cell, with the atoms held. Those are the states that were stable in r²SCAN or might become so, and the hybrid hasn't tested any other charge. The valence-band top is the perfect cell's highest level, moved by r²SCAN's step from its k-point to the true top, and the gap of 1.1 eV is HSE06's by our DFT code.", "As the Fermi level rises through the gap, the defect's charge goes from 0 to −1. (0/−1) is shallow: no deeper state of its hole was found, and a hydrogen-like model with a calculated band mass of 0.28 free-electron masses binds it by roughly 0.018 eV. No positive state was found to be stable in the gap.", "Counting from the valence-band top, the study from r²SCAN's energies, in the same gap, has (0/−1) shallow, about 0.018 eV from the valence-band top by a hydrogen-like model.", "At a charge of −1, it has 2 P at 2.35 Å and 2 As at 2.43 Å, where Ge had 2 P at 2.35 Å and 2 As at 2.43 Å.", "In HSE06 some of the charge is in a band at a charge of 0, so that state is left out.", "These further numbers aren't settled. A state at a charge of 0 isn't counted, since some of the charge is in a band. If it is counted, then by HSE06's own states, at 0 and −1, (0/−1) lies 0.09 eV above the valence-band top. The energy of so spread a hole depends on the cell. At its one k-point, the perfect crystal's highest filled level lies 0.20 eV below the valence-band top, and the hole gains up to 0.11 eV by exchange with itself.", "The remaining notes are on the crystal's structure and ground state.", "At its size, the gap in r²SCAN is typically 20 to 40% too narrow, by our tests, and can be under half the real one."], "on_the_method": {"known_error": "Only two deep acceptors' levels were checked, which were 0.06 and 0.13 eV deeper than measured."}}, "run_times": {"this_property": ["Our DFT code, r²SCAN single point (8 atoms, 48 k-points): 10 s on 4 vCPUs (Intel Xeon Platinum 8259CL).", "Our DFT code, HSE06 single point with band energies (8 atoms, 75 k-points, bands at 3 k-points): 67 s on 16 vCPUs (AMD EPYC).", "Our DFT code, r²SCAN single point with band energies (8 atoms, 5×5×5 k-mesh, bands at 4 k-points): 13 s on 4 vCPUs (Intel Xeon).", "Our DFT code, r²SCAN DFPT Γ-point phonons, permittivity and Born charges with their ground state (8 atoms, 200 k-points, further k-points of its own for the field's response): 2.5 min on 16 vCPUs (AMD EPYC).", "pydefect, finite-size charge corrections, 9 runs: 2 to 3 s each on 4 vCPUs, summing to 19 s.", "Its runs, timed or not, include those on the perfect crystal, and the semilocal search for the defect's structures."]}}